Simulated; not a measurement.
{"formula": "Ti4Pd3Au2", "space_group": "C2/m", "property": "Mössbauer parameters", "of": {"nucleus": "197Au"}, "method": {"name": "r²SCAN", "program": "our DFT code", "known_error": "Those of linear gold(I) were 11 to 38% too small, and those of square-planar gold(III) up to 1.9 mm/s off, most of all where the measured one is near zero. These runs use our DFT code's usual PAW data, as the ground state did."}, "notes": ["The hyperfine field rests on the calculated magnetic order, leaves out its orbital and dipolar parts, which can be as large, and isn't given as a value. It has hardly been tested at this nucleus, and may be several times off.", "Spin–orbit coupling is left out, which can move the gradients at and beside Au. In our tests it moved some heavy elements' by next to nothing, and Bi's in Bi₂Se₃ by over half.", "The gradients are those of the magnetic state, whose order, uneven filling of the orbitals or slight distortion can give a site a gradient or an asymmetry that the structure's symmetry forbids.", "The line was fitted to shifts from −1.47 to +2.45 mm/s, so one outside that range may be further off.", "The remaining notes are on the crystal's structure and ground state.", "r²SCAN can give a metal moments that are too large, or that the real one lacks, and can choose the wrong order."], "structure": {"cell": {"a": 8.882, "b": 4.034, "c": 8.394, "beta": 107.64}, "sites": [["Ti", "4i", 0.0186, 0, 0.3426], ["Ti", "4i", 0.3382, 0, 0.118], ["Pd", "2a", 0, 0, 0], ["Pd", "4i", 0.3379, 0, 0.4423], ["Au", "4i", 0.3265, 0, 0.7852]], "relaxed_in": "r²SCAN", "starting_structure": "a calculated one from the Alexandria database"}, "values": {"sites": {"Au": {"isomer_shift_mm_per_s": null, "quadrupole_splitting_mm_per_s": -0.58, "Vzz_1e21_V_per_m2": -5.34, "asymmetry": 0.37, "Vzz_axis": "towards a neighbouring Ti", "contact_hyperfine_field_T": null}}}, "ground_state": {"method": "r²SCAN", "program": "our DFT code", "energy_above_hull_meV_per_atom": 49, "magnetic_order": "antiferromagnetic"}, "repeats": [{"of": "a Mössbauer calculation", "report": ["Where the record gives no value, any figure that this repeat has for it isn't a value either.", "Mössbauer parameters of ¹⁹⁷Au, by VASP in r²SCAN, for the crystal at rest. Every atom is held where it was in our DFT code's calculation of the quadrupole splitting.", "Au: quadrupole splitting −0.62 mm/s, from Vzz = −5.79 towards a neighbouring Ti and η = 0.22.", "The isomer shift isn't repeated, since VASP gives no density at a nucleus.", "Vzz is in 10²¹ V/m², and the splitting is for Q = +547 mb.", "Spin–orbit coupling is left out, which can move the gradients at and beside Au.", "The number of sites follows from the structure, which the repeat holds, so it isn't checked.", "In our repeats of about 150 crystals, VASP's gradients of over 10²¹ V/m² at Os to Hg differed in size from those of our DFT code by a median 19%, and were the larger four times in five."]}], "notes_on_the_results": {"notes": ["The parameters are for atoms at rest. Velocities are for the γ ray of 77.3 keV. The splitting has the sign of eQVzz, for the ground level's tabulated quadrupole moment Q of +547 mb (Stone, IAEA, INDC(NDS)-0833, 2021).", "At Au the isomer shift comes out as +4.68 mm/s.", "At Au the calculation gives a contact hyperfine field of size 16.6 T.", "By Löwdin's projections in our DFT code, Au's d orbitals hold 9.55 electrons, and dxy + dx²−y² − (dxz + dyz)/2 − dz² is +0.02, with z along the axis of Vzz. These counts move charge from anions to cations, so they compare only between sites with like neighbours, and to about 0.03 electron. A positive imbalance makes Vzz more positive, but uneven p orbitals, which aren't counted, often outweigh it.", "The isomer shift is against a source in Pt, from the density at the nucleus by a straight line that is fitted to the measured shifts of 12 sites. It misses those by nearly a fifth of their range, so the shift isn't given as a value."]}, "run_times": {"this_property": ["Our DFT code, r²SCAN single point with electric field gradients (18 atoms, 768 k-points, spin-polarised): 5.6 min on 16 vCPUs (Intel Xeon).", "Our DFT code, r²SCAN single point with electric field gradients on a coarser k-mesh as a check (18 atoms, 360 k-points, spin-polarised): 3.3 min on 16 vCPUs (Intel Xeon).", "Our DFT code, r²SCAN single point (18 atoms, 405 k-points, spin-polarised): 55 s on 16 vCPUs (AMD EPYC).", "Together these used 2.6 vCPU-hours."]}}